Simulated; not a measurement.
{"formula": "KTl2Rh3F12", "space_group": "R-3m", "property": "electric field gradients and quadrupole couplings", "method": {"name": "r²SCAN", "program": "dft", "known_error": "In our tests on 74 crystals, 83 quadrupole couplings of various elements lay typically 10% from the measured ones, and within 25% four times in five, though small ones can be far off."}, "notes": ["The gradients are for atoms at rest. Vzz is the tensor's principal value of largest size. A coupling is the size of eQVzz/h, for the isotope's tabulated quadrupole moment Q (Stone, IAEA, INDC(NDS)-0833, 2021). A site's number counts its element's sites in the structure's order.", "Spin–orbit coupling is left out, which can move the gradients at and beside Tl. In our tests it moved some heavy elements' by next to nothing, and Bi's in Bi₂Se₃ by over half.", "We haven't compared a gradient at Tl with measurement, so the known error doesn't cover it.", "The remaining notes are on the crystal's structure and ground state.", "In our tests on compounds of Rh, Ir, Pd, Pt or Au with oxygen or a halogen, the gap in r²SCAN was typically 30 to 50% narrower than HSE06's, which may itself be too wide."], "structure": {"cell": {"a": 7.364, "c": 18.226}, "sites": [["K", "3a", 0, 0, 0], ["Tl", "6c", 0, 0, 0.3716], ["Rh", "9d", 0.5, 0, 0.5], ["F", "18h", 0.1328, 0.8672, 0.1438], ["F", "18h", 0.1398, 0.8602, 0.7271]], "relaxed_in": "r²SCAN", "starting_structure": "a calculated one from the Alexandria database"}, "values": {"sites": {"K": {"Vzz_1e21_V_per_m2": 2.53, "asymmetry": 0.0, "Vzz_axis": "along c", "isotope": "39K", "quadrupole_coupling_size_MHz": 3.68, "highest_NQR_line_MHz": 1.84}, "Tl": {"Vzz_1e21_V_per_m2": -13.8, "asymmetry": 0.0}, "Rh": {"Vzz_1e21_V_per_m2": -9.83, "asymmetry": 0.03}, "F1": {"Vzz_1e21_V_per_m2": 17.0, "asymmetry": 0.62}, "F2": {"Vzz_1e21_V_per_m2": 16.9, "asymmetry": 0.05}}}, "ground_state": {"method": "r²SCAN", "program": "dft", "energy_above_hull_meV_per_atom": 3, "magnetic_order": "none"}, "run_times": {"this_property": ["r²SCAN single point with electric field gradients (18 atoms, 5×5×5 k-mesh): 28 s on 4 vCPUs (Intel Xeon)."]}}